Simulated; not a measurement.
{"formula": "ZrNi4Pt", "space_group": "F-43m", "property": "relaxed structure and formation energy", "method": {"name": "r²SCAN", "program": "dft", "known_error": "On magnetic metals in our tests, it missed measured formation enthalpies by 0.08 eV per atom and volumes by 2% on average. Its competing phases and elements may have used any of our builds. Put on one zero, their energies agreed within 0.13 meV per atom in nine of ten, but about one magnetic run in fifty ended in another state."}, "notes": ["A learned potential took the relaxation's first steps, and DFT finished it. No distortion of lower symmetry was looked for, except any that an order of spins or orbitals brings, so the crystal may be unstable against one.", "The values with spin–orbit coupling rest on a further run, with no atom moved and the spins started along c. All the others leave it out.", "The hull is built from a list of measured and predicted phases of these elements, in the same method. Most of those were relaxed by a learned potential and then loosely by DFT, which in a few left the potential's cell as it was.", "In our tests the cohesive energies of 22 transition metals missed by 0.4 eV per atom on average, and a compound carries its elements' errors in proportion.", "The states at the Fermi level are averaged over about 0.1 eV.", "The formation energy is relative to ω-Zr (lower in r²SCAN than its usual form), ferromagnetic fcc Ni and fcc Pt.", "Our list of phases has no other structure of this formula, so none was compared."], "caution": "Some of these results are doubtful; see the notes after them.", "values": {"formation_energy_eV_per_atom": -0.506, "energy_above_hull_meV_per_atom": 0, "cohesive_energy_eV_per_atom": 5.5, "band_gap_eV": 0.0, "states_at_fermi_level_per_eV_per_atom": 0.66, "unenhanced_sommerfeld_coefficient_mJ_per_K2_per_mol_of_atoms": 1.54, "density_g_per_cm3": 11.34, "volume_Å3_per_atom": 12.72, "magnetic_order": "ferromagnetic", "kind_of_order_is_decided_in_this_method": true, "net_moment_μB_per_formula_unit": 1.34, "formation_energy_with_spin_orbit_eV_per_atom": -0.501, "band_gap_with_spin_orbit_eV": 0.0, "states_at_fermi_level_with_spin_orbit_per_eV_per_atom": 0.69, "dimensions_of_bonding": 3, "is_polar": false, "nearest_neighbours_Å": {"Ni–Ni": 2.36, "Ni–Pt": 2.79, "Zr–Ni": 2.79}, "neighbours": {"Zr": "12 Ni at 2.79 Å and 4 Pt at 2.92 Å", "Ni": "6 Ni (3 at 2.36 and 3 at 2.40 Å), 3 Pt at 2.79 Å and 3 Zr at 2.79 Å [icosahedron]", "Pt": "12 Ni at 2.79 Å and 4 Zr at 2.92 Å"}, "lowest_mixture_of_other_formulas": [{"formula": "ZrNi2Pt", "space_group": "Cmcm", "share_of_atoms": 0.667, "formation_energy_eV_per_atom": -0.709, "structure_is_by_analogy": true}, {"formula": "Ni", "share_of_atoms": 0.333}], "energy_above_that_mixture_meV_per_atom": -33}, "structure": {"cell": {"a": 6.733}, "sites": [["Zr", "4a", 0, 0, 0], ["Ni", "16e", 0.6239, 0.6239, 0.6239], ["Pt", "4c", 0.25, 0.25, 0.25]], "relaxed_in": "r²SCAN", "before_relaxation": {"source": "a calculated one from the Open Quantum Materials Database", "space_group": "F-43m", "cell": {"a": 6.776}, "sites": [["Zr", "4a", 0, 0, 0], ["Ni", "16e", 0.6242, 0.6242, 0.6242], ["Pt", "4c", 0.25, 0.25, 0.25]]}}, "notes_on_the_results": {"notes": ["The relaxed crystal is itself among the listed phases, one from OQMD.", "DFT often gives a metal weak moments that the real one lacks, so this one's may not be real."]}, "run_times": {"relaxation_and_ground_state": ["The learned potential PET-OMat, first guess at the structure, which DFT may not use (6 atoms): 8 s on 4 vCPUs (AMD EPYC).", "r²SCAN single point, 9 runs: from 6 s (6 atoms, 432 k-points, light settings) to 52 s (12 atoms, 256 k-points, spin-polarised, light settings) on 4 vCPUs (AMD EPYC), summing to 3.4 min.", "r²SCAN single point (12 atoms, 864 k-points, spin-polarised): 34 s on 16 vCPUs (AMD EPYC).", "r²SCAN relaxation (6 atoms, 8×8×8 k-mesh, spin-polarised, 5 steps): 17 s on 4 vCPUs (AMD EPYC).", "r²SCAN single point, 3 runs (spin-polarised, light settings): from 76 s (12 atoms, 216 k-points) to 1.8 min (6 atoms, 432 k-points) on 4 vCPUs (AMD EPYC), summing to 4.8 min.", "r²SCAN single point with band energies (6 atoms, 12×12×12 k-mesh, bands at 108 k-points, spin-polarised): 31 s on 4 vCPUs (AMD EPYC).", "r²SCAN single point with density of states (6 atoms, 6×6×6 k-mesh, 12×12×12 k-mesh for the density of states, spin-polarised): 16 s on 4 vCPUs (AMD EPYC).", "r²SCAN+SOC single point with density of states (6 atoms, 6×6×6 k-mesh, 12×12×12 k-mesh for the density of states): 25 s on 16 vCPUs (AMD EPYC).", "Together these used 54 vCPU-minutes."]}}